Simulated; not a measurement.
{"formula": "CaSeO3", "space_group": "Pnma", "property": "band gap", "method": {"name": "HSE06, without phonons or spin–orbit coupling, but for the values that name the coupling", "program": "dft", "known_error": "In our tests on crystals other than halides to which it gave 4 to 6 eV, HSE06 missed 14 measured band gaps by 0.4 eV on average, nearly always too narrow, and 28 edges of absorption by as much, either way."}, "notes": ["HSE06's band edges were sought on its k-mesh, at points where the ground state's bands lie at or near their edges, and where its own levels pointed to a narrower gap. So a place that symmetry doesn't fix is usually taken from those bands, and is only rough.", "Coordinates of k are in the reciprocal axes of the conventional cell."], "caution": "The crystal's structure or ground state is in some doubt; see the notes after the results.", "values": {"band_gap_eV": 5.65, "gap_type": "indirect", "valence_top_at": "Γ", "conduction_bottom_at": "zone-boundary point k = (0, 0.5, 0.5)", "least_direct_gap_eV": 5.84, "least_direct_gap_at": "near k = (0, 0.22, 0)", "band_gap_with_spin_orbit_eV": 5.64}, "structure": {"cell": {"a": 6.44, "b": 8.346, "c": 5.362}, "sites": [["Ca", "4a", 0, 0, 0], ["Se", "4c", 0.0287, 0.25, 0.4834], ["O", "4c", 0.0794, 0.25, 0.796], ["O", "8d", 0.1724, 0.0923, 0.3731]], "relaxed_in": "r²SCAN", "starting_structure": "a calculated one from the Alexandria database"}, "ground_state": {"method": "r²SCAN", "program": "dft", "energy_above_hull_meV_per_atom": 22, "band_gap_eV": 4.66, "magnetic_order": "none"}, "notes_on_the_results": {"notes": ["The gap with spin–orbit coupling is HSE06's, less the 0.01 eV that the coupling takes from the gap in r²SCAN on this structure.", "The remaining notes are on the crystal's structure and ground state.", "The crystal lies 22 meV per atom above another structure of this formula, one from the Materials Project in space group P2_1/c."]}, "run_times": {"this_property": ["HSE06 single point with band energies (20 atoms, 24 k-points, bands at 5 k-points): 25 s on 16 vCPUs (AMD EPYC).", "r²SCAN+SOC single point with band energies (20 atoms, 36 k-points, with a search for the band edges over many further k-points): 16 s on 16 vCPUs (AMD EPYC).", "Together these used 11 vCPU-minutes.", "Of these, the runs added for a study of the band edges with spin–orbit coupling (methods run: r²SCAN+SOC) used 4.3 vCPU-minutes.", "A calculation may also rest on runs that weren't added for it."]}}